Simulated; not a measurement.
{"formula": "Ni2VO3(PO4)", "space_group": "Cm", "property": "electronic permittivity and Born charges", "method": {"name": "HSE06 perturbation theory, with the ions held, on the structure from r²SCAN+U (U = 2.4 eV on Ni and 1 eV on V), in its magnetic order", "program": "dft", "known_error": "In our tests of HSE06 on 15 magnetic insulators, beside four in which it gave no value or didn't finish, the electronic permittivity was typically 6% from the measured one, and no crystal's mean error was much over 10%, except in two compounds of Eu, whose values were 20 and 51% too high."}, "notes": ["The indices and the reflectance, at normal incidence, hold well below the gap and above the vibrations, and the polarisability is by Clausius and Mossotti's relation. A single permittivity is a mean over directions, and the single index and the reflectance follow from the mean electronic permittivity. The principal indices are listed lowest first, and the birefringence is their spread.", "Tensors have x along a and y in the plane of a and b, and a Born tensor is that of the atom at its site's listed position, with a row for each direction of the field. An element's sites are numbered in the structure's order.", "The structure's stability wasn't tested in HSE06.", "The remaining notes are on the crystal's structure and ground state.", "In our tests on oxides of divalent Mn or Ni, the gap in r²SCAN with a U was mostly too narrow, by up to 1.8 eV.", "r²SCAN+U can choose the wrong magnetic order, or give one to a crystal that really has none."], "values": {"electronic_permittivity": 3.98, "refractive_index": 2.0, "principal_refractive_indices": [1.977, 1.983, 2.026], "birefringence": 0.049, "reflectance_below_the_gap": 0.11, "electronic_polarisability_Å3_per_formula_unit": 14.5, "electronic_permittivity_tensor": [[3.93, 0, 0], [0, 3.91, 0], [0, 0, 4.11]], "born_charges_e": [{"site": "Ni", "mean": 2.45, "tensor": [[2.41, -0.07, -0.05], [-0.48, 2.41, 0.04], [0.02, -0.28, 2.55]]}, {"site": "V", "mean": 4.92, "tensor": [[5.3, 0, -0.02], [0, 4.46, 0], [-0.34, 0, 5.0]]}, {"site": "P", "mean": 4.4, "tensor": [[5.22, 0, -0.48], [0, 3.94, 0], [-0.06, 0, 4.05]]}, {"site": "O1", "mean": -1.96, "tensor": [[-1.34, 0, -0.82], [0, -0.94, 0], [-0.82, 0, -3.58]]}, {"site": "O2", "mean": -2.41, "tensor": [[-5.05, 0, 1.17], [0, -0.91, 0], [1.11, 0, -1.27]]}, {"site": "O3", "mean": -2.09, "tensor": [[-2.49, 0, -0.7], [0, -1.48, 0], [-0.56, 0, -2.3]]}, {"site": "O4", "mean": -1.91, "tensor": [[-1.78, 0.08, 0.27], [0.01, -2.21, -0.79], [0.1, -0.86, -1.75]]}, {"site": "O5", "mean": -1.97, "tensor": [[-1.44, 0.04, 0.21], [0.02, -2.73, -1.47], [0.22, -1.48, -1.76]]}]}, "structure": {"cell": {"a": 6.29, "b": 8.38, "c": 4.728, "beta": 102.01}, "sites": [["Ni", "4b", 0, 0.1858, 0], ["V", "2a", 0.2584, 0, 0.5961], ["P", "2a", 0.7313, 0, 0.4045], ["O", "2a", 0.1291, 0, 0.2392], ["O", "2a", 0.5309, 0, 0.5425], ["O", "2a", 0.9213, 0, 0.6756], ["O", "4b", 0.2335, 0.3485, 0.2237], ["O", "4b", 0.2624, 0.1729, 0.7867]], "relaxed_in": "r²SCAN+U (U = 2.4 eV on Ni and 1 eV on V)", "starting_structure": "a calculated one from the Open Quantum Materials Database"}, "ground_state": {"method": "r²SCAN+U", "program": "dft", "energy_above_hull_meV_per_atom": 20, "magnetic_order": "antiferromagnetic"}, "run_times": {"this_property": ["HSE06 single point (22 atoms, 20 k-points, spin-polarised): 57 s on 16 vCPUs (Intel Xeon).", "HSE06 DFPT permittivity and Born charges with their ground state (22 atoms, 20 k-points, further k-points of its own for the field's response, spin-polarised): 5.2 min on 32 vCPUs (Intel Xeon).", "Together these used 3.0 vCPU-hours."]}}